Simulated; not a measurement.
{"formula": "K3B6O10Br", "space_group": "R3m", "property": "relaxed structure and ground state", "method": {"name": "vdW-DF-cx", "program": "VASP 6.6.1", "in_general": "The crystal is relaxed with density functional theory in VASP, a plane-wave PAW code, using vdW-DF-cx, a nonlocal van der Waals functional, with spin. DFT starts from a learned potential's guess (PET-MAD or PET-OMat) where that lies near the starting structure, and from the starting structure too where the guess goes far. A few collinear magnetic orders are tried wherever a moment survives, and the relaxation keeps the starting symmetry unless such an order lowers it. All this is at 0 K, for perfectly ordered crystals, without zero-point energy, spin–orbit coupling or a Hubbard U. VASP gives the energies, forces and stresses, and our own optimiser moves the atoms and the cell, with the stress corrected for the finite cutoff."}, "values": {"volume_Å3_per_atom": 13.13, "density_g_per_cm3": 2.67, "formation_energy_eV_per_atom": -2.43, "band_gap_eV": 5.31, "least_direct_gap_eV": 5.31, "magnetic_order": "none"}, "structure": {"cell": {"a": 10.155, "c": 8.824}, "sites": [["K", "9b", 0.1531, 0.8469, 0], ["B", "9b", 0.1504, 0.8496, 0.5551], ["B", "9b", 0.2463, 0.7537, 0.3368], ["O", "3a", 0, 0, 0.6613], ["O", "9b", 0.2233, 0.7767, 0.4957], ["O", "18c", 0.0996, 0.432, 0.2578], ["Br", "3a", 0, 0, 0.2214]], "relaxed_in": "vdW-DF-cx", "starting_structure": "a measured one from the Crystallography Open Database", "before_relaxation": {"space_group": "R3m", "cell": {"a": 10.125, "c": 8.869}, "sites": [["K", "9b", 0.1531, 0.8469, 0], ["B", "9b", 0.1499, 0.8501, 0.5553], ["B", "9b", 0.2463, 0.7537, 0.3378], ["O", "3a", 0, 0, 0.6652], ["O", "9b", 0.2218, 0.7782, 0.4939], ["O", "18c", 0.1006, 0.4331, 0.2584], ["Br", "3a", 0, 0, 0.2214]]}}, "measured": ["Measured at an unlisted temperature: a = 10.125 Å and c = 8.869 Å (Xia et al., Journal of Applied Crystallography, 2016; COD 2300613). The relaxed volume is 0.1% larger. In the measured cell, the relaxed fractional coordinates put every atom within 0.04 Å of its measured place."], "notes_on_the_results": {"notes": ["Relaxed K₃B₆O₁₀Br: space group R3m, 20 atoms in the primitive cell, 13.13 Å³ per atom, 2.67 g/cm³", "Neighbours: K has 6 O (4 at 2.79 and 2 at 2.84 Å) and 2 Br at 3.32 and 3.33 Å. B1 has 3 O (2 at 1.37 and 1 at 1.38 Å). B2 has 4 O (1 at 1.46, 2 at 1.47 and 1 at 1.53 Å). O1 has 3 B at 1.53 Å. O2 and O3 have 2 B at 1.37 to 1.47 Å (124 to 128° apart) and 2 K at 2.79 to 2.84 Å. Br has 6 K (3 at 3.32 and 3 at 3.33 Å). The shortest K–B distance is 3.15 Å.", "Formation energy: −2.430 eV per atom, from bcc K (space group Im-3m), α-rhombohedral B (space group R-3m), O₂ molecules and solid Br₂ (space group Cmce).", "Magnetism: no moments survive from a start with parallel spins.", "Band gap (vdW-DF-cx): 5.31 eV, direct, at Γ."]}, "run_times": {"this_calculation": ["VASP, vdW-DF-cx single point, 2 runs (20 atoms): 40 s (3×3×3 k-mesh, spin-polarised, light settings) and 65 s (100 k-points) on 32 vCPUs (AMD EPYC).", "The learned potential PET-OMat, finite-difference Hessian to precondition DFT's relaxation (20 atoms): 11 s on 4 vCPUs (AMD EPYC).", "VASP, vdW-DF-cx relaxation (20 atoms, 3×3×3 k-mesh, 5 steps): 2.5 min on 32 vCPUs (AMD EPYC).", "VASP, vdW-DF-cx single point with band energies (20 atoms, 54 k-points, bands at 47 k-points): 1.9 min on 32 vCPUs (AMD EPYC).", "Together these used 3.3 vCPU-hours."]}}